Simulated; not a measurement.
{"formula": "BaGaSnH", "space_group": "P3m1", "property": "self-trapping of a carrier as a small polaron", "of": {"carrier": "electron"}, "method": {"name": "r²SCAN supercell at one k-point, searched from several distortions in PBEsol, with the carrier's self-interaction avoided by taking its energy from an orbital of the distorted, neutral cell and its forces from a run with a twentieth of it", "program": "VASP 6.6.1, with our DFT code for the permittivities", "known_error": "In 34 cases in oxides and halides, of which only three were free holes, it agreed with measurement on whether a carrier traps itself."}, "notes": ["A starting distortion around a single atom was calculated for Ga and Ba, and for no other element.", "The values leave out spin–orbit coupling.", "The remaining notes are on the crystal's structure and ground state.", "With spin–orbit coupling a gap in r²SCAN is usually too narrow, so it needn't be nearer the real one than the gap without."], "structure": {"cell": {"a": 4.561, "c": 5.387}, "sites": [["Ba", "1a", 0, 0, 0], ["Ga", "1b", "1/3", "2/3", 0.4172], ["Sn", "1c", "2/3", "1/3", 0.5419], ["H", "1b", "1/3", "2/3", 0.0985]], "relaxed_in": "r²SCAN", "starting_structure": "a calculated one from the Materials Project"}, "values": {"trapping_energy_eV": 0.0}, "ground_state": {"method": "r²SCAN", "program": "our DFT code", "energy_above_hull_meV_per_atom": 0, "magnetic_order": "none"}, "notes_on_the_results": {"notes": ["The supercell has 48 atoms, and its images lie 10.6 Å apart. In that cell, at one mean-value k-point, away from Γ, VASP relaxed two starting distortions with PBEsol, in which none bound the electron, and then the likeliest of them with r²SCAN. In r²SCAN, at that k-point, the undistorted cell's lowest empty orbital is 42% on Ba, 36% on Ga and 22% on Sn, counting only what lies within spheres about the atoms, which would miss much of it if it is s-like.", "No self-trapped electron was found. From the likeliest starting structure it spread too far to count as localised in both functionals, even when the forces that it exerts on the atoms were artificially increased. So the trapping energy is given as 0. A large polaron, wider than the cell, isn't ruled out.", "The remaining notes are on the crystal's structure and ground state.", "At its size, the gap in r²SCAN is typically 20 to 40% too narrow, by our tests, and can be under half the real one."]}, "run_times": {"this_property": ["Our DFT code, r²SCAN single point (4 atoms, 5×5×5 k-mesh): 6 s on 4 vCPUs (Intel Xeon).", "Our DFT code, r²SCAN DFPT Γ-point phonons, permittivity and Born charges with their ground state (4 atoms, 448 k-points, 1,183-point k-mesh for the density and further k-points of its own for the field's response): 34 s on 16 vCPUs (AMD EPYC)."]}}